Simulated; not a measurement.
{"material": "amorphous Al₅₇Si₃₆Ca₇ oxide", "nominal_atomic_percent": {"Al": 21.55, "Ca": 2.65, "O": 62.19, "Si": 13.61}, "how_its_cells_were_made": "The learned potential PET-MAD-S 1.6 cooled 6 melts of about 102 atoms (starting temperature 3700 to 4100 K) at 82 to 91 K/ps, with its pressure corrected to DFT's, to 45% of their starting temperature, and then to 300 K in a few ps. VASP, in r²SCAN+rVV10 without spin, then relaxed each glass's atoms and volume at 0 K. Springs kept the hot anions from pairing. So fast a quench leaves more disorder than a real glass has, and the composition may really crystallise or unmix.", "cell": "Number 2 of 6. One cell's values scatter about the glass's.", "atoms_in_the_cell": {"Al": 22, "Ca": 2, "O": 63, "Si": 14}, "structure": {"method": "A learned potential's quench, last relaxed in r²SCAN+rVV10 by our DFT code.", "cubic_cell_side_angstrom": 10.693, "positions_angstrom": {"Al": [[5.37, 0.25, 6.43], [1.16, 7.92, 3.99], [8.9, 4.77, 8.02], [9.76, 5.83, 4.83], [1.12, 4.43, 1.26], [2.27, 1.53, 6.1], [0.49, 4.25, 6.48], [3.97, 3.75, 10.58], [7.76, 7.49, 8.27], [3.49, 10.46, 4.04], [4.77, 4.25, 3.96], [2.5, 5.26, 5.02], [4.29, 7.22, 4.94], [7.74, 0.02, 3.44], [6.13, 8.98, 4.23], [6.25, 2.66, 1.76], [3.33, 9.38, 10.17], [6.85, 5.99, 3.43], [0.08, 2.79, 4.08], [3.48, 4.08, 7.63], [2.85, 2.82, 2.76], [3.18, 6.47, 10.04]], "Ca": [[8.73, 7.82, 2.0], [6.54, 0.04, 9.42]], "O": [[10.19, 4.45, 0.72], [0.91, 2.68, 5.68], [4.02, 7.59, 6.62], [10.5, 3.76, 8.12], [2.29, 1.25, 3.62], [5.51, 4.17, 0.58], [3.42, 4.85, 9.26], [5.0, 5.55, 2.75], [1.68, 9.62, 3.97], [2.66, 10.68, 9.26], [2.76, 2.32, 7.67], [6.1, 7.25, 4.42], [4.01, 0.07, 2.37], [9.2, 3.52, 4.25], [1.43, 0.1, 6.6], [1.61, 6.13, 0.38], [6.66, 4.26, 4.0], [3.84, 0.75, 5.57], [1.03, 3.35, 2.69], [4.33, 5.46, 5.21], [2.16, 4.86, 6.77], [6.09, 1.37, 7.65], [6.95, 6.41, 1.62], [10.33, 8.07, 0.04], [6.04, 7.37, 8.42], [2.25, 8.57, 0.54], [1.14, 2.11, 9.69], [7.18, 2.56, 5.78], [4.49, 6.56, 0.41], [8.68, 6.2, 8.89], [10.06, 1.14, 7.9], [6.38, 9.73, 2.55], [9.8, 1.95, 1.49], [2.52, 6.95, 4.37], [0.73, 10.64, 1.76], [0.05, 9.3, 8.35], [0.49, 7.54, 2.38], [3.54, 7.96, 9.08], [10.42, 1.01, 3.95], [7.36, 1.78, 3.31], [8.23, 8.95, 9.27], [8.58, 6.24, 3.66], [9.13, 2.6, 9.89], [7.54, 3.7, 8.07], [4.36, 8.98, 4.37], [4.76, 2.8, 2.77], [2.77, 3.78, 1.14], [7.74, 3.5, 1.35], [10.35, 7.68, 5.0], [8.2, 7.86, 6.59], [9.66, 10.02, 6.07], [4.94, 9.7, 0.14], [5.15, 9.72, 7.72], [3.05, 3.75, 4.23], [6.46, 10.5, 5.09], [3.88, 2.16, 9.96], [0.67, 5.08, 4.74], [8.2, 9.04, 4.16], [9.83, 10.64, 10.39], [8.82, 10.26, 2.06], [6.14, 1.09, 0.92], [9.57, 5.16, 6.43], [5.07, 3.69, 7.11]], "Si": [[9.94, 0.38, 1.25], [9.79, 9.2, 9.65], [0.99, 0.27, 3.32], [5.53, 5.71, 1.23], [9.15, 3.22, 0.72], [2.61, 1.57, 9.17], [6.47, 2.91, 7.21], [9.06, 8.63, 5.51], [10.4, 2.34, 8.92], [0.01, 10.49, 7.21], [7.68, 3.02, 4.34], [4.75, 8.13, 7.88], [5.32, 10.49, 1.52], [1.01, 7.62, 0.85]]}}, "density": {"method": "The volume that VASP's r²SCAN+rVV10 gave after the learned potential's quench.", "known_error": "It was 4% from the measured density (root mean square) in 45 oxide glasses and dense films.", "g_per_cm3": 2.82}, "thermal_conductivity": {"method": "Calculated by the harmonic theory of Allen and Feldman, in r²SCAN+rVV10 without spin, by our plane-wave PAW DFT code. That relaxed the cell's atoms again at its volume, to 0.003 eV/Å, and found its force constants by perturbation theory, at 500 eV and Γ. They were interpolated to 4×4×4 wavevectors, with the long-ranged forces of the Born charges. A mode's diffusivity sums its couplings to the others by the heat flux, and we gave that sum's delta function a Gaussian's standard deviation of 1.5 meV, which is four spacings of the lower half of the modes. The modes have Bose–Einstein statistics, and the structure is frozen at every temperature. Anharmonicity, the long free paths of sound waves, any electrons' heat and a film's interfaces are left out.", "known_error": "It usually reads low, and it failed its check on films. For about 55 bulk oxide glasses at room temperature, it gave a median 0.8 of the measured value, and 0.65 to 1.1 for eight in ten. About a quarter of those were measured as diffusivities, which we multiplied by our own heat capacities. For 19 oxide and nitride films the median was 0.8 too, but that range was 0.5 to 1.6, and it predicted the changes between one laboratory's films no better than assuming none. In–Zn and In–Ga–Zn oxides read 0.45 to 0.75, and no oxide of Hf or Zr could be checked. Other temperatures are nearly unchecked, and the cold values can be much lower still, as Si₃N₄'s was at 100 K.", "at_300_k_w_per_m_k": 1.12, "along_x_y_and_z_at_300_k_w_per_m_k": [1.2, 1.11, 1.04], "by_temperature_w_per_m_k": {"100 K": 0.482, "150 K": 0.719, "200 K": 0.895, "250 K": 1.02, "300 K": 1.12, "400 K": 1.24, "500 K": 1.32, "600 K": 1.36}}, "dielectric_response": {"method": "Perturbation theory in r²SCAN+rVV10 by our DFT code, on a shifted 2×2×2 mesh, with the ions' part from the harmonic modes at Γ. One soft mode can dominate that part in a cell.", "known_error": "These weren't themselves checked against measurements. In 356 oxide cells both constants were a median 2% above those of a method in VASP, whose static constant erred by about 25% against measured oxides. That one was 1.6 to 1.8 times too high for five of nine films with much La or Zr, and only 0.4 to 0.6 of the four highest measured constants, those of Nb₂O₅, SrTa₂O₆, LaLuO₃ and a bismuth borate.", "electronic_dielectric_constant": 2.57, "static_dielectric_constant": 6.77, "mean_born_charges_e": {"Al": 2.75, "Ca": 2.41, "O": -1.74, "Si": 3.15}}, "run_times": ["r²SCAN+rVV10 relaxation, perturbation theory with a field and Allen–Feldman sums in our DFT code (101 atoms): 481 s on 16 vCPUs (AMD EPYC)."]}